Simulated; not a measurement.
{"formula": "AlSeCl", "space_group": "C2/m", "property": "electric field gradients and quadrupole couplings", "method": {"name": "r²SCAN+rVV10", "program": "dft", "known_error": "In our tests on 74 crystals, 83 quadrupole couplings of various elements lay typically 10% from the measured ones, and within 25% four times in five, though small ones can be far off."}, "notes": ["The gradients are for atoms at rest. Vzz is the tensor's principal value of largest size. A coupling is the size of eQVzz/h, for the isotope's tabulated quadrupole moment Q (Stone, IAEA, INDC(NDS)-0833, 2021).", "The remaining notes are on the crystal's structure and ground state.", "The gap in r²SCAN+rVV10 is typically 20 to 30% too narrow, by our tests."], "structure": {"cell": {"a": 14.08, "b": 3.783, "c": 6.609, "beta": 117.6}, "sites": [["Al", "4i", 0.1755, 0, 0.0526], ["Se", "4i", 0.3707, 0, 0.2044], ["Cl", "4i", 0.119, 0, 0.2963]], "relaxed_in": "r²SCAN+rVV10", "starting_structure": "a calculated one from the Open Quantum Materials Database"}, "values": {"sites": {"Al": {"Vzz_1e21_V_per_m2": -1.81, "asymmetry": 0.36, "isotope": "27Al", "quadrupole_coupling_size_MHz": 6.41, "highest_NQR_line_MHz": 1.88}, "Se": {"Vzz_1e21_V_per_m2": 5.67, "asymmetry": 0.76}, "Cl": {"Vzz_1e21_V_per_m2": 12.9, "asymmetry": 0.1, "Vzz_axis": "towards a neighbouring Al", "isotope": "35Cl", "quadrupole_coupling_size_MHz": 25.5, "highest_NQR_line_MHz": 12.8}}}, "ground_state": {"method": "r²SCAN+rVV10", "program": "dft", "energy_above_hull_meV_per_atom": 7, "magnetic_order": "none"}, "notes_on_the_results": {"notes": ["By Löwdin's projections, Cl's p orbital along the axis of Vzz holds 1.68 electrons, and the two across it 1.89 each on average. These counts move charge from anions to cations, so they compare only between sites with like neighbours, and to about 0.03 electron. In our tests such counts followed large changes of a gradient, but not always those of about 10%."]}, "run_times": {"this_property": ["r²SCAN+rVV10 single point with electric field gradients (6 atoms, 240 k-points): 16 s on 4 vCPUs (Intel Xeon).", "r²SCAN+rVV10 single point (6 atoms, 240 k-points): 16 s on 4 vCPUs (Intel Xeon).", "Together these used 2.1 vCPU-minutes."]}}